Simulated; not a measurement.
{"step": "CH3NCCH2* → CH3NCCH* + H*", "face": "ScSi(010)", "about": "Part of a network of reactions for the thermal atomic layer deposition of ScSi on itself. The slab was cut from the crystal at rev-vdW-DF2's lattice (a = 3.975, b = 9.870, c = 3.658 Å), and is 7.6 Å thick, with its lowest 50% of atoms held and Sc and Si outermost. In rev-vdW-DF2 it had the lowest surface energy of 26 endings of 9 low-index faces that aren't polar, each in its smallest cell, at chemical potentials midway between those of the film's equilibria with its two neighbouring solids. In rev-vdW-DF2's tests of this slab with Cl, CO and an adatom, a finer k-mesh than the energies' moved an energy of adsorption by up to 0.01 eV (0.6%), a wider cell (where the site was the same) by 0.007 eV (0.3%), and more held layers by 0.02 eV (1.1%), where the percentages are of those energies' mean size. Its low work function can bring the program's warning of density in the vacuum, but 7.5 Å more vacuum moved the energies of HN(CH₃)₂, CH₃ and Br by at most 0.001 eV (0.1% of their binding).", "method": "Plane-wave PAW DFT in our DFT code. rev-vdW-DF2 made the structures and vibrations, from starts that learned potentials proposed, and r²SCAN+rVV10, optB88-vdW and RPBE are single points on those structures. optB88-vdW is close kin to rev-vdW-DF2, so their agreement shows little, and RPBE has no dispersion, so it binds large fragments too weakly. A star marks what is adsorbed. Each fragment is alone in its cell on a clean face, where a film that grows is crowded and rough. Energies are electronic, with no zero-point energy unless they say so. The slab is Sc32Si32, with its lowest 32 atoms held, in a cell of 1.16 nm² by 25 Å, with a dipole correction. Its k-mesh is 2×2 shifted for structures and 3×3 for energies, which are extrapolated from a Gaussian smearing of 0.2 eV. Each energy had a search for lower electronic states. rev-vdW-DF2's also tested for a magnet, and the other methods have spin only where it found one. Wavenumbers are with the slab held still, so by the reduced mass the stretch of a bond to one of its atoms is too low, by up to about half where that atom is much the lighter. Reactants and products are each at their lowest found, and apart, from runs that aren't among those timed here. Free molecules and solids were relaxed in rev-vdW-DF2 too, in cells and meshes of their own, and each method has one cutoff for them and the slab. Atoms count as bonded within 1.22 times the sum of their covalent radii plus 0.1 Å, and hollows of different stacking aren't told apart.", "search": "The learned potential PET-MAD began 18 scans and 40 guesses with the bonds half made, and refined the lowest, which it also tried at 24 other places. Another learned potential climbed from 32 copies of the lowest tops. DFT tried 1 of the lowest paths, and a lower one may exist. Moves between sites and conformers are taken to be faster than the step. One calculator jumped between all these structures, which is the likely cause of any warning on its trajectory's energy.", "known_errors": ["Against 15 barriers of small molecules on Ru, Rh, Ir and NiAl, derived from measurements (three are those of functionals that match molecular beams, one of them RPBE), the mean absolute error was 0.41 eV (46% of the mean size) in rev-vdW-DF2, 0.50 (55%) in r²SCAN+rVV10, 0.35 (39%) in optB88-vdW and 0.16 (18%) in RPBE. On average rev-vdW-DF2 put the 7 from the gas 0.56 eV (77%) too low, the 5 splittings on the surface 0.29 eV (31%) too low and the 3 recombinations 0.28 eV (22%) too high. In rev-vdW-DF2, 29 differences between them of over 0.2 eV (0.87 on average) were 58% off, and 86% had the right sign. So rev-vdW-DF2 missed our pass mark (0.2 eV and 25%, with differences under 50% off and 85% right in sign). RPBE met it. Trends between faces are barely tested. No measured case had a halogen, a precursor or a large ligand, or was on Mo or a silicide.", "A random 162 steps were searched again on PET-MAD alone, about three times as hard and from another seed. In rev-vdW-DF2 its top was over 0.1 eV lower (about 14% of a typical barrier) in 24, and that much higher in 11. Only 10 of the lower ones were converged saddles that lead to the products, and those were at most 0.5 eV lower.", "As a test of the program alone, VASP made r²SCAN+rVV10 single points on the same structures for 1099 steps of smaller fragments without spin. Its barriers differed from our DFT code's by a mean 0.004 eV (0.6% of their mean size), and by at most 0.03."], "outcome": "The top is a saddle that was converged on DFT's forces, with a negative curvature along its mode. DFT relaxations from its two sides gave the structures before and after it. Those could stop at 0.05 eV/Å, so either may be a shelf and no true minimum.", "top_above_the_reactants_eV": {"rev-vdW-DF2": 0.87, "r²SCAN+rVV10": 0.9, "optB88-vdW": 0.82, "RPBE": 0.87, "range": "0.08 eV, 9% of their mean size (0.08 eV without RPBE)"}, "top_above_the_free_molecule_eV": {"rev-vdW-DF2": -1.89, "r²SCAN+rVV10": -2.02, "optB88-vdW": -1.99, "RPBE": -0.74, "range": "1.28 eV, 77% of their mean size (0.13 eV without RPBE)", "signs": "agree"}, "reaction_energy_eV": {"rev-vdW-DF2": -0.14, "r²SCAN+rVV10": -0.17, "optB88-vdW": -0.21, "RPBE": -0.19, "range": "0.07 eV, 39% of their mean size (0.07 eV without RPBE)", "signs": "agree"}, "rates": {"about": "By transition-state theory, at kT/h over the highest in free energy of the top and the two sides, with no tunnelling, diffusion or count of equivalent paths. Where two fragments meet, a constant is per site, and is to be multiplied by both coverages. The adsorbate's atoms vibrate harmonically on a rigid slab, with imaginary modes and those under 50 cm⁻¹ raised to that, which understates the entropy of what is loosely bound.", "°C": [200, 300, 400], "forward": {"rev-vdW-DF2_zero_point_change_to_the_top_eV": -0.17, "rev-vdW-DF2_prefactor_over_the_top_at_300_°C_per_s": "9.1e+12", "log10_rate_constant_per_s": {"rev-vdW-DF2": [5.5, 6.8, 7.8], "r²SCAN+rVV10": [5.1, 6.6, 7.6], "optB88-vdW": [6.0, 7.3, 8.2], "RPBE": [5.4, 6.8, 7.8], "range": [0.9, 0.7, 0.6], "range_without_RPBE": [0.9, 0.7, 0.6]}}, "backward": {"rev-vdW-DF2_zero_point_change_to_the_top_eV": -0.02, "rev-vdW-DF2_prefactor_over_the_top_at_300_°C_per_s": "1.2e+13", "log10_rate_constant_per_s": {"rev-vdW-DF2": [2.6, 4.5, 5.8], "r²SCAN+rVV10": [1.9, 3.9, 5.3], "optB88-vdW": [2.4, 4.3, 5.6], "RPBE": [2.0, 4.0, 5.4], "range": [0.7, 0.6, 0.5], "range_without_RPBE": [0.7, 0.6, 0.5]}}, "from_the_gas": {"about": "Of an ideal gas that is trapped at every collision, and then either leaves or takes this step, on 15 sites a nm².", "collisions_per_site_and_s_at_10_Pa": [11000.0, 9900.0, 9100.0], "log10_chance_per_collision": {"rev-vdW-DF2": [0.0, 0.0, 0.0], "r²SCAN+rVV10": [0.0, 0.0, 0.0], "optB88-vdW": [0.0, 0.0, 0.0], "RPBE": [0.0, 0.0, 0.0], "range": [0.0, 0.0, 0.0], "range_without_RPBE": [0.0, 0.0, 0.0]}}}, "in_rev-vdW-DF2": {"apart": {"CH3NCCH2*": "C to 2 Sc; C to 4 Sc and 1 Si; N to 2 Sc", "CH3NCCH*": "C to 2 Sc; C to 4 Sc and 1 Si; N to 2 Sc", "H*": "H to 2 Sc"}, "along_the_path": {"before": {"eV_against_the_top_on_the_structures_mesh": -0.74, "parting_C1–H2_Å": 1.14, "bonded": "C to 2 Sc; H to 1 Sc; C to 4 Sc and 1 Si; N to 2 Sc"}, "top": {"eV_against_the_top_on_the_structures_mesh": 0.0, "parting_C1–H2_Å": 1.86, "bonded": "C to 2 Sc; H to 1 Sc; C to 4 Sc and 1 Si; N to 2 Sc"}, "after": {"eV_against_the_top_on_the_structures_mesh": -0.75, "parting_C1–H2_Å": 3.63, "bonded": "C to 2 Sc; H to 2 Sc; C to 4 Sc and 1 Si; N to 2 Sc"}}, "at_the_top": {"bonds_to_the_slab_Å": {"C1–Sc(s)": [2.32, 2.39], "H2–Sc(s)": [1.89], "C4–Si(s)": [1.92], "C4–Sc(s)": [2.66, 2.69, 2.73, 2.76], "N5–Sc(s)": [2.24, 2.28]}, "own_bonds_Å": {"C1–H3": 1.1, "C1–C4": 1.41, "C4–N5": 1.42, "N5–C6": 1.46, "C6–H7": 1.1, "C6–H8": 1.1, "C6–H9": 1.11}, "bader_charge_e": -2.41, "bader_charges_e": {"C1": -0.5, "H2": -0.42, "H3": 0.01, "C4": -0.6, "N5": -1.21, "C6": 0.32, "H7": 0.01, "H8": -0.0, "H9": -0.01}, "work_function_eV": {"clean": 2.93, "with_it": 3.33}, "d_band_centre_of_the_bonded_atoms_when_clean_eV": 1.38, "largest_move_of_a_slab_atom_Å": 0.43, "wavenumbers_cm-1": "713i 97 138 187 218 228 255 323 361 430 547 651 822 874 1041 1085 1099 1127 1274 1360 1391 1426 1450 2872 2927 2989 2991", "structure_Å": "C1 0.00 0.00 1.70; H2 -1.64 -0.79 2.10; H3 0.09 0.15 2.79; C4 0.90 -0.87 1.06; N5 1.81 -1.85 1.54; C6 2.02 -1.90 2.99; H7 1.07 -2.09 3.53; H8 2.73 -2.70 3.23; H9 2.43 -0.95 3.38; Sc(s) -1.70 -0.80 0.22; Sc(s) 0.55 1.63 0.15; Si(s) 0.83 -0.90 -0.85; Sc(s) 3.38 -1.00 0.12; Sc(s) 1.16 -3.45 0.12"}}, "notes": ["No barrier was sought between the gas and its adsorbed state."], "run_times": ["a search for a fragment's poses with the learned potential PET-MAD (73 atoms): 495 s on 16 vCPUs (AMD EPYC).", "a search for a step's saddles with the learned potential PET-MAD (73 atoms): 337 s on 16 vCPUs (Intel Xeon).", "rev-vdW-DF2 search for a saddle and its ends in our DFT code, with the learned potential PET-MAD choosing the steps (73 atoms): 634 s on 16 vCPUs (Intel Xeon).", "rev-vdW-DF2 relaxation of a slab in our DFT code (64 atoms): 66 s on 16 vCPUs (Intel Xeon).", "rev-vdW-DF2 single point on a slab in our DFT code, with a search for lower electronic states, 3 runs (64 to 73 atoms): 26 to 292 s each on 16 vCPUs (AMD EPYC, Intel Xeon).", "r²SCAN+rVV10 single point on a slab in our DFT code, with a search for lower electronic states, 2 runs (64 to 73 atoms): 99 to 104 s each on 16 vCPUs (AMD EPYC).", "optB88-vdW single point on a slab in our DFT code, with a search for lower electronic states, 2 runs (64 to 73 atoms): 34 to 58 s each on 16 vCPUs (AMD EPYC).", "RPBE single point on a slab in our DFT code, with a search for lower electronic states, 2 runs (64 to 73 atoms): 48 to 135 s each on 16 vCPUs (Intel Xeon).", "searches for saddles and their ends with a learned potential, and not DFT (73 atoms): 22 s on one shared H100.", "rev-vdW-DF2 force constants of an adsorbate by finite differences in our DFT code, 2 runs (73 atoms): 358 to 782 s each on 16 vCPUs (AMD EPYC, Intel Xeon)."]}